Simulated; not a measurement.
{"series": "Capture at the (-1/-2) level of defects on a site of C in diamond", "what_changes": "the atom that is put in", "about": "These values are gathered from the members' own records, and the series may have further members that aren't given here. A pair of members is compared in the methods that have both. The methods disagree on it if two put it in opposite orders, each by more than any stated margin, and it's otherwise too close to tell if one is within that margin. Signs are counted likewise. A percentage is null where the mean size is within the margin. Agreement between methods doesn't show that they're right.", "quantities": [{"quantity": "the level above the valence band, in eV", "methods_and_checks": ["DFT, in supercells of 120 to 224 sites, with the screened hybrid HSE06, r²SCAN with 1/ε∞ of exact exchange (DD-r²SCAN), the middle-range hybrid HISS and plain r²SCAN. Each has its own band edges and its own curves, along the line between the two charges' minima. A small v is a vacancy. HSE06's levels passed their lab check, missing 55 measured ones, mostly in Si, Ge and GaN, by 0.13 eV on average (10% of the gap), while HISS's and r²SCAN's failed it. HSE06's differences within a host missed by 0.14 eV, nearly their own mean size, its only three in oxides were about 0.4 eV too shallow, and no gate oxide or silicon nitride was checked."], "members": [{"member": "v_C", "HSE06": 4.79, "DD-r²SCAN": 4.99, "HISS": 5.34, "r²SCAN": 4.19}, {"member": "Li_C", "note": "Its own record has further notes.", "HSE06": 3.3, "DD-r²SCAN": 3.44, "HISS": 3.68, "r²SCAN": 2.83}, {"member": "Be_C", "HSE06": 2.25, "DD-r²SCAN": 2.38, "HISS": 2.57, "r²SCAN": 1.82}, {"member": "O_C", "note": "Its own record has further notes. It's outside the gap in r²SCAN.", "HSE06": 5.18, "DD-r²SCAN": 5.37, "HISS": 5.71, "r²SCAN": 4.62}, {"member": "F_C", "note": "It's outside the gap in r²SCAN.", "HSE06": 5.15, "DD-r²SCAN": 5.3, "HISS": 5.6, "r²SCAN": 4.57}, {"member": "Na_C", "note": "Its own record has further notes.", "HSE06": 4.06, "DD-r²SCAN": 4.24, "HISS": 4.49, "r²SCAN": 3.58}, {"member": "Mg_C", "HSE06": 2.93, "DD-r²SCAN": 3.07, "HISS": 3.26, "r²SCAN": 2.52}, {"member": "Cl_C", "note": "Its own record has further notes. It's outside the gap in r²SCAN.", "HSE06": 5.23, "DD-r²SCAN": 5.46, "HISS": 5.83, "r²SCAN": 4.62}, {"member": "Co_C", "HSE06": 4.51, "DD-r²SCAN": 4.6, "HISS": 4.81, "r²SCAN": 4.15}, {"member": "Ni_C", "HSE06": 4.68, "DD-r²SCAN": 4.85, "HISS": 5.03, "r²SCAN": 4.25}, {"member": "Cu_C", "note": "Its own record has further notes.", "HSE06": 4.0, "DD-r²SCAN": 4.16, "HISS": 4.36, "r²SCAN": 3.56}, {"member": "Zn_C", "HSE06": 3.0, "DD-r²SCAN": 3.15, "HISS": 3.32, "r²SCAN": 2.59}, {"member": "Pd_C", "note": "It's outside the gap in r²SCAN.", "HSE06": 5.12, "DD-r²SCAN": 5.33, "HISS": 5.6, "r²SCAN": 4.6}, {"member": "Ag_C", "note": "Its own record has further notes.", "HSE06": 4.39, "DD-r²SCAN": 4.58, "HISS": 4.82, "r²SCAN": 3.92}, {"member": "Cd_C", "HSE06": 3.48, "DD-r²SCAN": 3.66, "HISS": 3.83, "r²SCAN": 3.07}, {"member": "Pt_C", "note": "It's outside the gap in r²SCAN.", "HSE06": 5.24, "DD-r²SCAN": 5.45, "HISS": 5.75, "r²SCAN": 4.71}, {"member": "Au_C", "HSE06": 4.6, "DD-r²SCAN": 4.8, "HISS": 5.06, "r²SCAN": 4.12}, {"member": "Hg_C", "HSE06": 3.76, "DD-r²SCAN": 3.95, "HISS": 4.14, "r²SCAN": 3.33}], "agreement": {"margin": 0.03, "all methods": {"on_each_member's_sign": {"agree": 18, "disagree": 0}, "on_each_pair's_order": {"agree": 142, "disagree": 2, "too_close_to_tell": 9}}, "DD-r²SCAN against HSE06": {"on_each_member's_sign": {"agree": 18, "disagree": 0}, "on_each_pair's_order": {"agree": 149, "disagree": 0, "too_close_to_tell": 4}, "mean_difference": 0.173, "mean_absolute_difference_as_percent_of_the_mean_size": 4.1, "mean_absolute_difference_in_changes_between_members_as_percent_of_their_mean_size": 3.8}, "HISS against HSE06": {"on_each_member's_sign": {"agree": 18, "disagree": 0}, "on_each_pair's_order": {"agree": 148, "disagree": 0, "too_close_to_tell": 5}, "mean_difference": 0.418, "mean_absolute_difference_as_percent_of_the_mean_size": 10.0, "mean_absolute_difference_in_changes_between_members_as_percent_of_their_mean_size": 9.8}, "r²SCAN against HSE06": {"on_each_member's_sign": {"agree": 18, "disagree": 0}, "on_each_pair's_order": {"agree": 144, "disagree": 1, "too_close_to_tell": 8}, "mean_difference": -0.479, "mean_absolute_difference_as_percent_of_the_mean_size": 11.4, "mean_absolute_difference_in_changes_between_members_as_percent_of_their_mean_size": 8.0}}}, {"quantity": "the mean of the two charges' relaxation energies, in eV", "methods_and_checks": ["DFT, in supercells of 120 to 224 sites, with the screened hybrid HSE06, r²SCAN with 1/ε∞ of exact exchange (DD-r²SCAN), the middle-range hybrid HISS and plain r²SCAN. Each has its own band edges and its own curves, along the line between the two charges' minima. A small v is a vacancy. These missed their lab check: 20 in HSE06, mostly in GaN, were too large by 0.17 eV on average (53% of their mean), as an offset and not a factor, though changes within a host were good to 28%."], "members": [{"member": "v_C", "HSE06": 0.1, "DD-r²SCAN": 0.1, "HISS": 0.1, "r²SCAN": 0.1}, {"member": "Li_C", "note": "Its own record has further notes.", "HSE06": 0.17, "DD-r²SCAN": 0.17, "HISS": 0.2, "r²SCAN": 0.16}, {"member": "Be_C", "HSE06": 0.34, "DD-r²SCAN": 0.36, "HISS": 0.41, "r²SCAN": 0.25}, {"member": "O_C", "note": "Its own record has further notes.", "HSE06": 0.12, "DD-r²SCAN": 0.17, "HISS": 0.22, "r²SCAN": 0.09}, {"member": "F_C", "HSE06": 0.11, "DD-r²SCAN": 0.13, "HISS": 0.16, "r²SCAN": 0.09}, {"member": "Na_C", "note": "Its own record has further notes.", "HSE06": 0.1, "DD-r²SCAN": 0.14, "HISS": 0.16, "r²SCAN": 0.04}, {"member": "Mg_C", "note": "r²SCAN's rests on an extended curve.", "HSE06": 0.14, "DD-r²SCAN": 0.16, "HISS": 0.18, "r²SCAN": 0.04}, {"member": "Cl_C", "note": "Its own record has further notes.", "HSE06": 0.18, "DD-r²SCAN": 0.19, "HISS": 0.21, "r²SCAN": 0.13}, {"member": "Co_C", "HSE06": 0.23, "DD-r²SCAN": 0.22, "HISS": 0.25, "r²SCAN": 0.18}, {"member": "Ni_C", "HSE06": 0.2, "DD-r²SCAN": 0.2, "HISS": 0.2, "r²SCAN": 0.18}, {"member": "Cu_C", "note": "Its own record has further notes.", "HSE06": 0.15, "DD-r²SCAN": 0.16, "HISS": 0.16, "r²SCAN": 0.14}, {"member": "Zn_C", "HSE06": 0.15, "DD-r²SCAN": 0.16, "HISS": 0.17, "r²SCAN": 0.12}, {"member": "Pd_C", "HSE06": 0.19, "DD-r²SCAN": 0.17, "HISS": 0.19, "r²SCAN": 0.15}, {"member": "Ag_C", "note": "Its own record has further notes.", "HSE06": 0.12, "DD-r²SCAN": 0.12, "HISS": 0.13, "r²SCAN": 0.1}, {"member": "Cd_C", "HSE06": 0.11, "DD-r²SCAN": 0.11, "HISS": 0.12, "r²SCAN": 0.08}, {"member": "Pt_C", "HSE06": 0.2, "DD-r²SCAN": 0.2, "HISS": 0.22, "r²SCAN": 0.16}, {"member": "Au_C", "HSE06": 0.15, "DD-r²SCAN": 0.15, "HISS": 0.17, "r²SCAN": 0.14}, {"member": "Hg_C", "HSE06": 0.12, "DD-r²SCAN": 0.12, "HISS": 0.13, "r²SCAN": 0.11}], "agreement": {"margin": 0.03, "all methods": {"on_each_member's_sign": {"agree": 18, "disagree": 0}, "on_each_pair's_order": {"agree": 59, "disagree": 8, "too_close_to_tell": 86}}, "DD-r²SCAN against HSE06": {"on_each_member's_sign": {"agree": 18, "disagree": 0}, "on_each_pair's_order": {"agree": 73, "disagree": 0, "too_close_to_tell": 80}, "mean_difference": 0.00833, "mean_absolute_difference_as_percent_of_the_mean_size": 7.3, "mean_absolute_difference_in_changes_between_members_as_percent_of_their_mean_size": 28.9}, "HISS against HSE06": {"on_each_member's_sign": {"agree": 18, "disagree": 0}, "on_each_pair's_order": {"agree": 70, "disagree": 0, "too_close_to_tell": 83}, "mean_difference": 0.0278, "mean_absolute_difference_as_percent_of_the_mean_size": 17.4, "mean_absolute_difference_in_changes_between_members_as_percent_of_their_mean_size": 47.1}, "r²SCAN against HSE06": {"on_each_member's_sign": {"agree": 18, "disagree": 0}, "on_each_pair's_order": {"agree": 79, "disagree": 1, "too_close_to_tell": 73}, "mean_difference": -0.0344, "mean_absolute_difference_as_percent_of_the_mean_size": 21.5, "mean_absolute_difference_in_changes_between_members_as_percent_of_their_mean_size": 48.5}}}, {"quantity": "the classical barrier to capturing an electron, in eV, where the level is in the gap and the curves give one under 2.5", "methods_and_checks": ["DFT, in supercells of 120 to 224 sites, with the screened hybrid HSE06, r²SCAN with 1/ε∞ of exact exchange (DD-r²SCAN), the middle-range hybrid HISS and plain r²SCAN. Each has its own band edges and its own curves, along the line between the two charges' minima. A small v is a vacancy. These missed their lab check: half of 16 in HSE06 were 0.12 to 2.3 eV where the measured activation energy is under 0.09, so a high one doesn't show that the real capture is slow."], "members": [{"member": "v_C", "note": "HSE06's, DD-r²SCAN's, HISS's and r²SCAN's rest on an extended curve.", "r²SCAN": 0.03}, {"member": "Li_C", "note": "Its own record has further notes. HSE06's is over 2.5. r²SCAN's rests on an extended curve."}, {"member": "Be_C", "note": "HSE06's is over 2.5."}, {"member": "O_C", "note": "Its own record has further notes.", "HSE06": 0.0, "DD-r²SCAN": 0.0, "HISS": 0.01}, {"member": "F_C", "note": "HSE06's, DD-r²SCAN's and HISS's rest on an extended curve.", "HSE06": 0.0, "DD-r²SCAN": 0.03, "HISS": 0.06}, {"member": "Na_C", "note": "Its own record has further notes. HSE06's is over 2.5."}, {"member": "Mg_C", "note": "HSE06's is over 2.5."}, {"member": "Cl_C", "note": "Its own record has further notes.", "HSE06": 0.02, "DD-r²SCAN": 0.01, "HISS": 0.0}, {"member": "Co_C", "r²SCAN": 0.0}, {"member": "Ni_C", "note": "HSE06's, DD-r²SCAN's, HISS's and r²SCAN's rest on an extended curve.", "r²SCAN": 0.01}, {"member": "Cu_C", "note": "Its own record has further notes. HSE06's and r²SCAN's rest on an extended curve."}, {"member": "Zn_C", "note": "HSE06's is over 2.5."}, {"member": "Pd_C", "note": "DD-r²SCAN's and HISS's rest on an extended curve.", "HSE06": 0.0, "DD-r²SCAN": 0.01, "HISS": 0.06}, {"member": "Ag_C", "note": "Its own record has further notes. HSE06's, DD-r²SCAN's and HISS's rest on an extended curve."}, {"member": "Cd_C", "note": "HSE06's is over 2.5."}, {"member": "Pt_C", "note": "HISS's rests on an extended curve.", "HSE06": 0.03, "DD-r²SCAN": 0.01, "HISS": 0.0}, {"member": "Au_C", "note": "HSE06's, DD-r²SCAN's, HISS's and r²SCAN's rest on an extended curve.", "r²SCAN": 0.02}, {"member": "Hg_C", "note": "HSE06's is over 2.5."}]}]}